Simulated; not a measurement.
{"formula": "Cu3Te4", "space_group": "C2/m", "property": "Bader charges", "method": {"name": "r²SCAN+rVV10, with Bader's analysis of the density", "program": "our DFT code", "known_error": "In our tests on over 100 crystals, our DFT code's and VASP's mean charges of an element differed by 0.01 e in the median, and by about 0.3 e at most, in perchlorates, where our DFT code's match a calculation with all the electrons."}, "notes": ["Sites are numbered by element in the order of the structure's list, and are given only where an element's atoms differ by 0.05 e or more.", "A Bader charge is not an oxidation state: in a salt it's usually smaller, and in an alloy it also counts how the atoms share the space.", "Our own script averages the atoms' charges, and gives any maximum of the density on a bond between two like atoms of a non-metal or metalloid to those atoms.", "Electrons between the atoms, as in an electride, count as an atom's unless the density has a maximum there.", "The values leave out spin–orbit coupling."], "values": {"mean_charges_e": {"Cu": 0.18, "Te": -0.14}, "charges_of_unlike_sites_e": {"Te1": -0.08, "Te2": -0.19}, "mean_basin_volumes_Å3": {"Cu": 14.4, "Te": 30.7}}, "structure": {"cell": {"a": 7.397, "b": 4.052, "c": 11.54, "beta": 106.25}, "sites": [["Cu", "2a", 0, 0, 0], ["Cu", "4i", 0.2311, 0, 0.4333], ["Te", "4i", 0.3257, 0, 0.8817], ["Te", "4i", 0.4707, 0, 0.6504]], "relaxed_in": "r²SCAN+rVV10", "starting_structure": "a calculated one from the Alexandria database"}, "ground_state": {"method": "r²SCAN+rVV10", "program": "our DFT code", "energy_above_hull_meV_per_atom": 42, "magnetic_order": "none"}, "run_times": {"this_property": ["Our DFT code, r²SCAN+rVV10 single point with Bader charges (7 atoms, 576 k-points): 17 s on 16 vCPUs (AMD EPYC)."]}}